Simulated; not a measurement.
{"formula": "Na2AgNbS4", "space_group": "I-42m", "property": "relaxed structure and formation energy", "method": {"name": "r²SCAN", "program": "dft", "known_error": "On compounds other than oxides and halides in our tests, it missed measured formation enthalpies by 0.06 eV per atom and volumes by 1.6% on average. Its competing phases and elements may have used any of our builds. Put on one zero, their energies agreed within 0.13 meV per atom in nine of ten, but about one magnetic run in fifty ended in another state."}, "notes": ["A learned potential took the relaxation's first steps, and DFT finished it. No distortion of lower symmetry was looked for, except any that an order of spins or orbitals brings, so the crystal may be unstable against one.", "The hull is built from a list of measured and predicted phases of these elements, in the same method. Most of those were relaxed by a learned potential and then loosely by DFT, which in a few left the potential's cell as it was.", "In our tests the cohesive energies of 22 transition metals missed by 0.4 eV per atom on average, and a compound carries its elements' errors in proportion.", "The formation energy is relative to bcc Na, fcc Ag, bcc Nb and orthorhombic S₈.", "Our list of phases has no other structure of this formula, so none was compared.", "r²SCAN puts Cu's and Ag's filled d levels too high, so such a compound's gap is typically 0.6 to 1.1 eV too narrow, and can close."], "values": {"formation_energy_eV_per_atom": -1.031, "energy_above_hull_meV_per_atom": 40, "cohesive_energy_eV_per_atom": 3.94, "band_gap_eV": 1.63, "gap_is_direct": true, "least_direct_gap_eV": 1.63, "density_g_per_cm3": 3.62, "volume_Å3_per_atom": 21.52, "magnetic_order": "none", "dimensions_of_bonding": 3, "is_polar": false, "nearest_neighbours_Å": {"Nb–S": 2.3, "Ag–S": 2.63, "Na–S": 3.01}, "neighbours": {"Na": "8 S (4 at 3.01 and 4 at 3.27 Å) and 2 Na at 3.21 Å", "Ag": "4 S at 2.63 Å and 2 Nb at 3.21 Å [AgS₄ tetrahedron, angles 90 to 120°]", "Nb": "4 S at 2.30 Å and 2 Ag at 3.21 Å [NbS₄ tetrahedron]", "S": "1 Nb at 2.30 Å, 1 Ag at 2.63 Å (Nb–S–Ag 81°) and 4 Na (2 at 3.01 and 2 at 3.27 Å)"}, "shortest_distances_of_other_pairs_Å": {"Na–Ag": 3.66, "Na–Nb": 3.66}, "lowest_mixture_of_other_formulas": [{"formula": "Na3NbS4", "space_group": "Fdd2", "share_of_atoms": 0.667, "formation_energy_eV_per_atom": -1.324, "structure_is_from": "the Materials Project"}, {"formula": "Ag3NbS4", "space_group": "P-43m", "share_of_atoms": 0.333, "formation_energy_eV_per_atom": -0.563, "structure_is_by_analogy": true}], "energy_above_that_mixture_meV_per_atom": 40}, "structure": {"cell": {"a": 7.325, "c": 6.417}, "sites": [["Na", "4c", 0, 0.5, 0], ["Ag", "2a", 0, 0, 0], ["Nb", "2b", 0, 0, 0.5], ["S", "8i", 0.1793, 0.1793, 0.2892]], "relaxed_in": "r²SCAN", "before_relaxation": {"source": "a calculated one from the Alexandria database", "space_group": "I-42m", "cell": {"a": 7.395, "c": 6.42}, "sites": [["Na", "4c", 0, 0.5, 0], ["Ag", "2a", 0, 0, 0], ["Nb", "2b", 0, 0, 0.5], ["S", "8i", 0.1791, 0.1791, 0.2884]]}}, "notes_on_the_results": {"notes": ["Through its 8 S, Na shares faces with 2 Na, edges with 4 Na, 2 Ag and 2 Nb, and corners with 8 Na, 4 Ag and 4 Nb. Through its 4 S, Ag shares edges with 4 Na and 2 Nb, and corners with 8 Na. Through its 4 S, Nb shares edges with 4 Na and 2 Ag, and corners with 8 Na.", "No moments survive from a start with parallel spins.", "The band gap is direct, at the zone-boundary point k = (1, 0, 0). Here k is in the reciprocal axes of the conventional cell."]}, "run_times": {"relaxation_and_ground_state": ["The learned potential PET-MAD, first guess at the structure, which DFT may not use (8 atoms): 13 s on 4 vCPUs (AMD EPYC).", "r²SCAN single point, 2 runs (8 atoms): 15 s (6×6×6 k-mesh) and 21 s (4×4×4 k-mesh, spin-polarised) on 4 vCPUs (Intel Xeon).", "r²SCAN relaxation (8 atoms, 4×4×4 k-mesh, 5 steps): 17 s on 4 vCPUs (Intel Xeon).", "r²SCAN single point with band energies, 3 runs (8 atoms, 4×4×4 k-mesh): from 10 s (bands at 18 k-points) to 20 s (bands at 60 k-points) on 4 vCPUs (Intel Xeon), summing to 41 s.", "Together these used 7.1 vCPU-minutes."]}}